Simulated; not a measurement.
{"formula": "Ca6AgZn", "space_group": "I4/mmm", "property": "orbital make-up of the electronic states", "method": {"name": "r²SCAN, with Löwdin's projections of the states", "program": "our DFT code", "known_error": "In our tests on 61 crystals, our DFT code and VASP agreed within 0.05 eV on a centre and 1 point on a share nine times in ten, but another choice of orbitals often changes a share by 10 to 60% of itself, and typically moves a centre by 0.1 eV, or by 0.3 for an early metal's d and 0.7 for a metal's p."}, "notes": ["Our DFT code projects the states on free atoms' orbitals, made orthogonal by Löwdin's method, and our own script averages over energy, so counts and shares are approximate.", "A shell's centre is the mean energy of the middle 80% of its filled states, over all its element's atoms, and its marks are the means around their 10% and 90% points. Its count includes its share of the bonds, so a formally empty shell has one too.", "In our tests against measurement (in arXiv:1505.05245 and arXiv:2007.11150), r²SCAN put the d states of Zn and Cd 1.6 to 3.2 eV too high.", "Energies are from the Fermi level, and states are counted down to −12 eV, or −17 for Zn 3d. A shell may have gaps between its marks, so its centre is a mean and needn't be a level. Weight in a distant band can pull a mark far out, and the centre too.", "Densities of states are of both spins, and are converged to about 5%, except beside narrow peaks and in dips. Those at the Fermi level are averaged over about 0.1 eV, so beside a steep edge they take in its tail.", "The rest of the states lies in shells that aren't named, such as most elements' outer s, or in no orbital, as between the atoms. Most metals' empty p shells aren't projected on, so their neighbours' counts and shares take in part of that weight.", "The empty d shell of Ca is projected on for the shares, and not for the counts.", "The d shell of Ca is wide enough to take in part of the neighbours' states, so its weight at the Fermi level can be too high."], "values": {"filled_shells": {"Ag 4d": {"electrons_per_atom": 9.9, "centre_eV": -4.92, "lower_mark_eV": -5.0, "upper_mark_eV": -4.8}, "Zn 3d": {"electrons_per_atom": 10.0, "centre_eV": -7.19, "lower_mark_eV": -7.2, "upper_mark_eV": -7.2}}, "states_at_the_fermi_level_per_eV_per_atom": 0.97, "mean_states_per_eV_per_atom_in_ranges_from_the_fermi_level": {"−1.5 to 0 eV": 0.63, "−0.3 to 0 eV": 0.95, "0 to 0.3 eV": 0.9, "0 to 1.5 eV": 1.05}, "shares_at_the_fermi_level_percent": {"Ca 3d": 65, "the rest": 35}, "states_at_the_fermi_level_per_eV_per_atom_of_its_element": {"Ca 3d": 0.84, "Ag 4d": 0.038, "Zn 3d": 0.006}}, "structure": {"cell": {"a": 5.302, "c": 19.111}, "sites": [["Ca", "4e", 0, 0, 0.2507], ["Ca", "8g", 0, 0.5, 0.0929], ["Ag", "2a", 0, 0, 0], ["Zn", "2b", 0, 0, 0.5]], "relaxed_in": "r²SCAN", "starting_structure": "a calculated one from the Alexandria database"}, "ground_state": {"method": "r²SCAN", "program": "our DFT code", "energy_above_hull_meV_per_atom": 25, "magnetic_order": "none"}, "notes_on_the_results": {"notes": ["Within 1.5 eV of the Fermi level the density of states, per eV and atom and averaged over about 0.1 eV, is highest (1.75) at +1.25 eV. Within 1.5 eV of the Fermi level it is lowest (0.34) at the lower end of that range."]}, "run_times": {"this_property": ["Our DFT code, r²SCAN single point with density of states, 2 runs (8 atoms, 7×7×7 k-mesh, 13×13×13 k-mesh for the density of states): 20 to 21 s each on 16 vCPUs (AMD EPYC).", "Of these, the runs added for the analysis of the shells (methods run: r²SCAN) used 5.6 vCPU-minutes.", "Of these, the runs added for the analysis of the Fermi level (methods run: r²SCAN) used 5.3 vCPU-minutes.", "A calculation may also rest on runs that weren't added for it."]}}